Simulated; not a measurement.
{"formula": "Ba2ZrNbO6", "space_group": "Fm-3m", "property": "electron–phonon coupling and superconductivity", "method": {"name": "Harmonic phonons and their coupling to the electrons by linear response in r²SCAN, without spin–orbit coupling, and then the isotropic Eliashberg equations, with an assumed μ* of 0.13, the conventional value (arXiv:cond-mat/9604124), which we take at the phonons' root mean square energy", "program": "dft", "known_error": "In our tests on 39 superconductors it gave 0.3 to 5.5 times the measured transition temperature, and typically 1.3 times, on 20 its λ was typically 1.5 times the value inferred from experiment, and a few metals that hardly superconduct, or don't, got transitions of up to 12 K."}, "notes": ["The mesh of phonons stands for a supercell 12 Å wide. The electrons' smearing of 0.4 eV, with which the phonons were calculated, can hide a weak charge-density wave. For the sums over the Fermi surface, the phonons and their coupling were interpolated onto a much denser mesh.", "A transition temperature of zero means that none was found down to 0.1 K."], "values": {"electron_phonon_coupling_lambda": 0.19, "lambda_by_the_element_that_moves": {"Ba": 0.04, "Zr": 0.01, "Nb": 0.02, "O": 0.12}, "three_lowest_branches_share_of_lambda_percent": 13, "most_strongly_coupled_share_of_the_zone_that_gives_half_of_lambda_percent": 41, "superconducting_temperature_K": 0.0, "superconducting_temperature_at_other_mu_star_K": {"0.10": 0, "0.16": 0}, "superconducting_temperature_anisotropic_K": 0.0, "sommerfeld_coefficient_with_phonon_enhancement_mJ_per_K2_per_mol_of_formula_units": 6.4, "states_of_both_spins_at_fermi_level_per_eV_per_atom": 0.23, "plasma_energy_eV": 3.4, "root_mean_square_fermi_speed_1e6_m_per_s": 0.53, "coupling_weighted_logarithmic_mean_phonon_energy_meV": 32, "coupling_weighted_root_mean_square_phonon_energy_meV": 44, "lambda_times_mean_square_phonon_energy_meV2": 370, "phonon_energy_below_which_half_of_lambda_lies_meV": 40, "highest_phonon_energy_meV": 93}, "structure": {"cell": {"a": 8.303}, "sites": [["Ba", "8c", 0.25, 0.25, 0.25], ["Zr", "4a", 0, 0, 0], ["Nb", "4b", 0.5, 0.5, 0.5], ["O", "24e", 0.2548, 0, 0]], "relaxed_in": "r²SCAN", "starting_structure": "a calculated one from the Alexandria database"}, "ground_state": {"method": "r²SCAN", "program": "dft", "energy_above_hull_meV_per_atom": 19, "magnetic_order": "none"}, "notes_on_the_results": {"notes": ["With an eighth of the points on the mesh for the Fermi surface, λ comes out within 1%. The full mesh's density of states is within 3% of the converged one. The phonons' own mesh wasn't refined."]}, "run_times": {"this_property": ["r²SCAN single point, 2 runs (10 atoms): 6 s (4×4×4 k-mesh) and 12 s (9×9×9 k-mesh) on 4 vCPUs (Intel Xeon).", "r²SCAN relaxation (10 atoms, 7×7×7 k-mesh, 2 steps): 9 s on 4 vCPUs (Intel Xeon).", "r²SCAN DFPT electron–phonon coupling with its ground state, Boltzmann resistivity and Eliashberg equations (10 atoms, 6×6×6 k-mesh, 2×2×2 q-mesh, 18×18×18 fine k- and q-mesh): 5.0 min on 16 vCPUs (AMD EPYC).", "Together these used 82 vCPU-minutes."]}}